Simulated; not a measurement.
{"formula": "TlAcSe2", "space_group": "R-3m", "property": "electric field gradients and quadrupole couplings", "method": {"name": "r²SCAN+rVV10", "program": "dft", "known_error": "In our tests on 74 crystals, 83 quadrupole couplings of various elements lay typically 10% from the measured ones, and within 25% four times in five, though small ones can be far off."}, "notes": ["The gradients are for atoms at rest. Vzz is the tensor's principal value of largest size.", "Spin–orbit coupling is left out, which can move the gradients at and beside Tl. In our tests it moved some heavy elements' by next to nothing, and Bi's in Bi₂Se₃ by over half.", "We haven't compared a gradient at Tl and Ac with measurement, so the known error doesn't cover it.", "The remaining notes are on the crystal's structure and ground state.", "The gap in r²SCAN+rVV10 is typically 20 to 30% too narrow, by our tests."], "structure": {"cell": {"a": 4.541, "c": 22.724}, "sites": [["Tl", "3a", 0, 0, 0], ["Ac", "3b", 0, 0, 0.5], ["Se", "6c", 0, 0, 0.2406]], "relaxed_in": "r²SCAN+rVV10", "starting_structure": "a calculated one from the Alexandria database"}, "values": {"sites": {"Tl": {"Vzz_1e21_V_per_m2": -3.19, "asymmetry": 0.0}, "Ac": {"Vzz_1e21_V_per_m2": 9.01, "asymmetry": 0.0, "Vzz_axis": "along c"}, "Se": {"Vzz_1e21_V_per_m2": 1.75, "asymmetry": 0.0}}}, "ground_state": {"method": "r²SCAN+rVV10", "program": "dft", "energy_above_hull_meV_per_atom": 30, "magnetic_order": "none"}, "run_times": {"this_property": ["r²SCAN+rVV10 single point with electric field gradients (4 atoms, 256 k-points): 19 s on 4 vCPUs (Intel Xeon)."]}}